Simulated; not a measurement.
{"conductor": "CoAl (CsCl type)", "space_group": "Pm-3m (221)", "shape": "a free-standing (110) film", "atoms_in_the_bare_cut's_repeat": "Al4Co4", "cover_on_the_upper_face": "F", "nominal_thickness_nm_at_PBEsol's_lattice": 0.8, "series": ["The (110) films of CoAl (CsCl type), with F on the upper face", "Covers on the 0.80 nm (110) film of CoAl (CsCl type)"], "about": "The ballistic conductance counts the channels that are open along the current, with the atoms at rest. It's the most that this perfect periodic structure could pass, with ideal contacts, and isn't a resistivity: a real line conducts far less once it's longer than a mean free path, and roughness can scatter its surface's states most.", "method": "Plane-wave PAW DFT in VASP, in PBEsol, r²SCAN and RPBE, at 450 eV, with the datasets F, Al and Co, about 13 Å of vacuum and no dipole correction. The structure is PBEsol's, and in r²SCAN and RPBE it's scaled evenly to that method's own bulk volume, without being relaxed again. The self-consistent run, which gives the work function, has a Gaussian smearing of 0.06 eV, and k-points that span 60 Å or more. In its fixed potential we took the bands and their slopes at 1552 k-points in PBEsol, on a mesh that is 3 times as fine near the Fermi level. Our own script then continued each level linearly across its cell of that mesh, found the chemical potential at 300 K, and averaged the number of open channels over the electrons' energies. The bulk's values are calculated likewise, along the same direction. The nominal thickness is that of a layer that holds the conductor's atoms at the bulk's mean volume for an atom. The adsorption energy is over the bare film and half of a molecule of F2, at 0 K and with no zero-point energy, so a negative one binds. 1 fΩ m² is 10⁻¹⁵ Ω m², and one quantum is 77.5 µS.", "structure_found_by": "It's a flat cut through the crystal. It keeps PBEsol's bulk lattice along its plane, in the shortest repeat. PBEsol relaxed all its atoms, both as cut and from a shaken start with no symmetry. The shaken one ended no lower, to within 5 meV, so PBEsol then relaxed the other. Longer repeats and other packings weren't searched, so it needn't be the lowest form, and a real film might reconstruct or break up. One F atom in each repeat was then set on the upper face at 6 places in turn, and the whole film was shaken and relaxed in PBEsol. Those ended up to 0.00 eV apart, and PBEsol relaxed the lowest, in any symmetry that it nearly had and that cost it no energy. Other coverages, other orders and starts beneath the face weren't tried. The cover has one atom in each repeat of the bare film, or 8.9 per nm². It's perfectly ordered, so it changes the bands but scatters nothing. Its atoms lie 2.8 Å apart, in rows that are 4.0 Å apart and run at 0° to [001] and 90° to [1-10]. PBEsol's relaxation has 0.1 eV of smearing, and k-points that span 40 Å or more. With those it also tried a start with parallel moments and one with mixed signs. No moment of 0.1 μB stayed that lowers the cell by 3 meV, so the final runs start with no spin.", "tests": "Our sums gave free electrons' exact conductance within 1% in one, two and three dimensions, but they can miscount at a node or a small gap, usually upwards, unless the mesh there is very fine. Several metals' bulk conductances are within about 1% of those that a second code, our DFT code, gave by another method, and CoSi's and CuAl2's within 3%. A finer mesh moved most tested bulks' by at most about 1%. In seven films, of Cu, Ru, Mo, NiAl, MoP, CoSi and NbAs, a cutoff of 600 eV, 5 Å more vacuum, denser k-points or a finer mesh for the bands moved r²SCAN's conductance by at most 1.1%, its excess energy by 0.4% and its work function by 0.03 eV (0.7%). ", "lab_check": "The conductance hasn't been checked against measurements. The work functions missed our check, on 24 clean faces of ten elements, in films of 1.5 nm or more, against Derry, Kern and Worth's recommended values (as arXiv:1902.07811 quotes them). On average r²SCAN's were 0.28 eV (5.9%) off, PBEsol's 0.20 eV (4.2%) and RPBE's 0.41 eV (8.7%), mostly too low, where our mark was 5%. Their changes between faces were 38 to 43% off, against a mark of 35%, though about 89% had the right sign.", "results": {"PBEsol": {"ballistic_conductance_along": {"[001]": {"in_quanta_of_2e2_over_h_per_nm_of_width": 8.86, "per_area_of_the_cross_section_per_fOhm_m2": 0.86, "the_bulk's_per_fOhm_m2": 0.486, "over_the_bulk's": 1.77, "over_the_bare_film's": 0.932, "quanta_with_the_chemical_potential_shifted_by_eV": {"-0.2": 10.9, "-0.1": 10.3, "+0.1": 7.77, "+0.2": 6.55}, "conductivity_over_the_bulk's_if_all_states_had_one_lifetime": 1.19}, "[1-10]": {"in_quanta_of_2e2_over_h_per_nm_of_width": 4.49, "per_area_of_the_cross_section_per_fOhm_m2": 0.435, "the_bulk's_per_fOhm_m2": 0.436, "over_the_bulk's": 0.999, "over_the_bare_film's": 0.789, "quanta_with_the_chemical_potential_shifted_by_eV": {"-0.2": 5.73, "-0.1": 4.92, "+0.1": 3.57, "+0.2": 3.03}, "conductivity_over_the_bulk's_if_all_states_had_one_lifetime": 0.402}}, "density_of_states_at_the_chemical_potential_per_eV_and_atom_of_the_conductor": 0.754, "the_bulk's_density_of_states": 0.343, "mean_of_the_two_faces'_work_functions_eV": 5.01, "adsorption_energy_eV_per_atom": -3.72}, "r²SCAN": {"lengths_scaled_by": 0.9994, "ballistic_conductance_along": {"[001]": {"in_quanta_of_2e2_over_h_per_nm_of_width": 8.81, "per_area_of_the_cross_section_per_fOhm_m2": 0.855, "the_bulk's_per_fOhm_m2": 0.416, "over_the_bulk's": 2.06, "over_the_bare_film's": 0.974, "quanta_with_the_chemical_potential_shifted_by_eV": {"-0.2": 9.75, "-0.1": 9.69, "+0.1": 7.46, "+0.2": 6.72}, "conductivity_over_the_bulk's_if_all_states_had_one_lifetime": 1.41}, "[1-10]": {"in_quanta_of_2e2_over_h_per_nm_of_width": 5.04, "per_area_of_the_cross_section_per_fOhm_m2": 0.489, "the_bulk's_per_fOhm_m2": 0.379, "over_the_bulk's": 1.29, "over_the_bare_film's": 0.828, "quanta_with_the_chemical_potential_shifted_by_eV": {"-0.2": 5.42, "-0.1": 5.43, "+0.1": 3.88, "+0.2": 3.12}, "conductivity_over_the_bulk's_if_all_states_had_one_lifetime": 0.563}}, "density_of_states_at_the_chemical_potential_per_eV_and_atom_of_the_conductor": 0.67, "the_bulk's_density_of_states": 0.299, "mean_of_the_two_faces'_work_functions_eV": 5.0, "adsorption_energy_eV_per_atom": -3.9}, "RPBE": {"lengths_scaled_by": 1.0172, "ballistic_conductance_along": {"[001]": {"in_quanta_of_2e2_over_h_per_nm_of_width": 8.68, "per_area_of_the_cross_section_per_fOhm_m2": 0.828, "the_bulk's_per_fOhm_m2": 0.467, "over_the_bulk's": 1.77, "over_the_bare_film's": 0.944, "quanta_with_the_chemical_potential_shifted_by_eV": {"-0.2": 10.4, "-0.1": 9.99, "+0.1": 7.49, "+0.2": 6.34}, "conductivity_over_the_bulk's_if_all_states_had_one_lifetime": 1.19}, "[1-10]": {"in_quanta_of_2e2_over_h_per_nm_of_width": 4.55, "per_area_of_the_cross_section_per_fOhm_m2": 0.434, "the_bulk's_per_fOhm_m2": 0.419, "over_the_bulk's": 1.04, "over_the_bare_film's": 0.803, "quanta_with_the_chemical_potential_shifted_by_eV": {"-0.2": 5.56, "-0.1": 5.04, "+0.1": 3.5, "+0.2": 2.95}, "conductivity_over_the_bulk's_if_all_states_had_one_lifetime": 0.426}}, "density_of_states_at_the_chemical_potential_per_eV_and_atom_of_the_conductor": 0.796, "the_bulk's_density_of_states": 0.374, "mean_of_the_two_faces'_work_functions_eV": 4.87, "adsorption_energy_eV_per_atom": -3.4}}, "agreement_on_the_conductance_per_area": {"[001]": {"range_across_methods_as_percent_of_their_mean": 4, "it_is": "above the bulk's in every method"}, "[1-10]": {"range_across_methods_as_percent_of_their_mean": 12, "it_is": "within 3% of the bulk's in at least one method"}}, "inside_the_film": {"about": "In PBEsol. The shares of the conductance along [001] weigh each state by its projections on the atoms' spheres, which favour d orbitals.", "layers": 4, "spacings_of_the_top_layers_in_the_bulk_and_here_A": [[1.996, 1.998], [1.996, 1.993], [1.996, 2.012]], "the_cover": {"atoms_per_nm2": 8.9, "height_over_the_conductor's_highest_atom_A": 1.21, "bonds_within_1.25_times_its_shortest_A": {"Al": [1.98, 1.98], "Co": [2.09]}, "percent_of_the_conductance": 1.2}, "percent_of_the_conductance_by_layer_from_the_top": [["AlCo", 24.9], ["AlCo", 22.1], ["AlCo", 18.1], ["AlCo", 33.8]]}, "structure_in_PBEsol": {"repeat_A": [[2.8232, 0.0, 0.0], [0.0, 3.9926, 0.0]], "currents'_directions": {"[001]": [1.0, 0.0, 0.0], "[1-10]": [0.0, 1.0, 0.0]}, "atoms_A": [["Al", 1.272, 0.154, 7.413], ["Co", -0.14, 2.155, 7.628], ["Al", 1.272, 2.123, 9.555], ["Co", -0.14, 0.133, 9.511], ["Al", 1.272, 0.122, 11.476], ["Co", -0.14, 2.114, 11.575], ["Al", 1.272, 1.991, 13.704], ["Co", -0.14, -0.065, 13.343], ["F", 2.684, 1.315, 14.914]]}, "run_times": ["PBEsol relaxation of a bulk crystal, in VASP (2 atoms): 5 s on 16 vCPUs (AMD EPYC).", "PBEsol bands of a bulk crystal, in VASP (2 atoms): 82 s on 16 vCPUs (AMD EPYC).", "r²SCAN relaxation of a bulk crystal, in VASP, 2 runs (2 atoms): 16 to 30 s each on 16 vCPUs (AMD EPYC).", "r²SCAN bands of a bulk crystal, in VASP (2 atoms): 194 s on 16 vCPUs (AMD EPYC).", "RPBE relaxation of a bulk crystal, in VASP, 2 runs (2 atoms): 6 to 12 s each on 16 vCPUs (AMD EPYC).", "RPBE bands of a bulk crystal, in VASP (2 atoms): 70 s on 16 vCPUs (AMD EPYC).", "PBEsol relaxation of a film, in VASP, 11 runs (8 to 9 atoms): 47 to 698 s each on 16 vCPUs (AMD EPYC, Intel Xeon).", "PBEsol single point of a film, in VASP, 5 runs (8 to 9 atoms): 68 to 136 s each on 16 vCPUs (AMD EPYC).", "PBEsol bands of a film, in VASP, 2 runs (8 to 9 atoms): 1,499 to 1,742 s each on 16 vCPUs (AMD EPYC, Intel Xeon).", "PBEsol single point of a bulk crystal, in VASP (2 atoms): 19 s on 16 vCPUs (AMD EPYC).", "r²SCAN bands of a film, in VASP, 2 runs (8 to 9 atoms): 2,633 to 3,289 s each on 16 vCPUs (AMD EPYC, Intel Xeon).", "r²SCAN single point of a bulk crystal, in VASP (2 atoms): 67 s on 16 vCPUs (AMD EPYC).", "RPBE bands of a film, in VASP, 2 runs (8 to 9 atoms): 986 to 1,590 s each on 16 vCPUs (AMD EPYC, Intel Xeon).", "RPBE single point of a bulk crystal, in VASP (2 atoms): 67 s on 16 vCPUs (AMD EPYC).", "PBEsol relaxation of a film, in VASP, which ended unfinished, 2 runs (9 atoms): 687 to 1,230 s each on 16 vCPUs (AMD EPYC).", "PBEsol relaxation of a molecule, in VASP, 2 runs (2 atoms): 6 to 47 s each on 16 vCPUs (AMD EPYC).", "PBEsol single point of a molecule, in VASP (2 atoms): 12 s on 16 vCPUs (AMD EPYC).", "r²SCAN single point of a film, in VASP (8 atoms): 111 s on 16 vCPUs (AMD EPYC).", "r²SCAN relaxation of a molecule, in VASP, 2 runs (2 atoms): 22 to 31 s each on 16 vCPUs (AMD EPYC).", "r²SCAN single point of a molecule, in VASP (2 atoms): 42 s on 16 vCPUs (AMD EPYC).", "RPBE single point of a film, in VASP (8 atoms): 95 s on 16 vCPUs (AMD EPYC).", "RPBE relaxation of a molecule, in VASP, 2 runs (2 atoms): 8 to 17 s each on 16 vCPUs (AMD EPYC).", "RPBE single point of a molecule, in VASP (2 atoms): 12 s on 16 vCPUs (AMD EPYC)."]}